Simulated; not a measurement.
{"formula": "Ta2CAs", "space_group": "P6_3/mmc", "property": "plasma frequency and Fermi velocity", "method": {"name": "r²SCAN", "program": "The DFT code and BoltzTraP2 26.3.1", "known_error": "In our tests on 28 metals, its plasma frequencies missed the measured ones by 13% in the median and were mostly too high, most of all in the magnets Fe and FeSn, at 1.7 and 2.6 times the measured."}, "notes": ["BoltzTraP2 interpolated the bands from 176 irreducible k-points. The sums over the Fermi surface are at 300 K, without spin–orbit coupling. The plasma frequency is Drude's, unscreened. All electrons are taken to have one mean free path λ, which isn't calculated. Correlations that make electrons heavier are left out."], "structure": {"cell": {"a": 3.335, "c": 11.791}, "sites": [["Ta", "4f", "1/3", "2/3", 0.5938], ["C", "2a", 0, 0, 0], ["As", "2c", "1/3", "2/3", 0.25]], "relaxed_in": "r²SCAN", "starting_structure": "a calculated one, made by putting other elements into a structure from the Materials Project or the Crystallography Open Database and relaxing it with the learned potential PET-OMat"}, "values": {"plasma_frequency_eV": 5.52, "rms_fermi_velocity_1e5_m_per_s": 7.74, "resistivity_times_mean_free_path_1e-16_ohm_m2": 12.8, "lowest_plasma_frequency_eV": 5.23, "highest_plasma_frequency_eV": 6.07, "resistivity_times_mean_free_path_along_best_axis_1e-16_ohm_m2": 11.1, "resistivity_times_mean_free_path_along_worst_axis_1e-16_ohm_m2": 13.8}, "ground_state": {"method": "r²SCAN", "program": "dft", "energy_above_hull_meV_per_atom": 0, "magnetic_order": "none"}, "notes_on_the_results": {"notes": ["The plasma frequency is 5.23 eV in the ab plane and 6.07 along c, with a root mean square of 5.52. On their own k-mesh, these sums have 0.28 states per eV and atom at the Fermi level.", "The resistivity times λ is 13.8 × 10⁻¹⁶ Ω m² in the ab plane and 11.1 along c, with a harmonic mean of 12.8."]}, "run_times": {"this_property": ["r²SCAN single point with band energies, 2 runs (8 atoms, 576 k-points): 14 s (bands at 72 k-points) and 15 s (bands at 176 k-points) on 4 vCPUs (AMD EPYC).", "r²SCAN single point with band energies (8 atoms, 576 k-points, bands at 320 k-points): 12 s on 16 vCPUs (AMD EPYC).", "BoltzTraP2, band interpolation and Boltzmann transport, 2 runs (8 atoms, 4 bands): 9 s (72 irreducible k-points) and 9 s (176 irreducible k-points) on 4 vCPUs (Intel Xeon).", "Together these used 6.3 vCPU-minutes."]}}